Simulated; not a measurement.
{"formula": "LiAl(PO4)(OH)", "space_group": "P-1", "property": "refractive index and optical absorption", "method": {"name": "r²SCAN by independent particles, moved to HSE06's gap, without excitons, local fields, phonons or spin–orbit coupling", "program": "dft", "known_error": "In our tests on 54 crystals with direct gaps over 1.2 eV, it missed the refractive index measured below the gap by 3% on average, while Abbe numbers were about a quarter too high, and absorption near the edge was often only half the measured."}, "notes": ["The onsets share the error of HSE06's gap. In our tests on 19 crystals other than halides to which it gave over 6 eV, HSE06 missed the measured gap, mostly an edge of absorption, by 0.65 eV on average, and was usually too narrow.", "The remaining notes are on the crystal's structure and ground state.", "The gap in r²SCAN is typically 20 to 30% too narrow, by our tests."], "structure": {"cell": {"a": 5.032, "b": 5.192, "c": 7.037, "alpha": 106.55, "beta": 109.33, "gamma": 97.93}, "sites": [["Li", "2i", 0.2508, 0.6088, 0.1837], ["Al", "1a", 0, 0, 0], ["Al", "1b", 0, 0, 0.5], ["H", "2i", 0.3407, 0.0703, 0.347], ["P", "2i", 0.3255, 0.6411, 0.7674], ["O", "2i", 0.1211, 0.673, 0.8905], ["O", "2i", 0.139, 0.9594, 0.2746], ["O", "2i", 0.2611, 0.7902, 0.6047], ["O", "2i", 0.3034, 0.3319, 0.6611], ["O", "2i", 0.3562, 0.2392, 0.0724]], "relaxed_in": "r²SCAN", "starting_structure": "a measured one from the Crystallography Open Database"}, "values": {"refractive_index_at_long_wavelengths": 1.61, "electronic_permittivity": 2.58, "refractive_index_at_589_nm": 1.62, "refractive_index_at_589_nm_by_polarisation": {"at 29° from c": 1.61, "at 16° from b": 1.61, "at 22° from a": 1.63}, "birefringence_at_long_wavelengths": 0.025, "birefringence_at_589_nm": 0.025, "abbe_number": 96, "onset_of_direct_absorption_at_1_per_μm_eV": 8.82, "onset_above_band_gap_eV": 0.88, "onset_of_direct_absorption_at_10_per_μm_eV": 9.47, "direct_absorption_at_589_nm_per_μm": 0, "efficiency_of_an_ideal_solar_cell_0.5_μm_thick_by_direct_absorption_percent": 0.0}, "measured": ["Measured: refractive index 1.623 (montebrasite, at 589 nm, middle principal value).", "Measured: refractive index 1.636 (montebrasite, at 589 nm, greatest principal value)."], "ground_state": {"method": "r²SCAN", "program": "dft", "energy_above_hull_meV_per_atom": 0, "magnetic_order": "none"}, "notes_on_the_results": {"notes": ["Every transition is moved up by 1.18 eV, which makes the least direct gap 7.97 eV, as in HSE06. The band gap in HSE06 is 7.94 eV, and without phonons nothing is absorbed between the two.", "The transition across r²SCAN's least direct gap, at Γ, is forbidden or nearly so: its Kane energy 2|p|²/m is under 0.01 eV. The first transition at that point whose mean Kane energy is 1 eV or more lies 0.97 eV higher.", "Direct absorption that is under 1 per μm, but can still matter in a thick piece, begins at the least direct gap of 7.97 eV.", "Some polarisation reaches 1 per μm at 8.48 eV, and at 9.04 eV all of them do, a spread of 0.56 eV. The first polarisation lies at 40° from a and the last at 16° from b, 78° apart.", "Up to 15 eV, the mean ε₂, smoothed, has peaks of 3.1 at 11.9 eV and 3.3 at 13.2 eV."]}, "run_times": {"this_property": ["HSE06 single point with band energies (18 atoms, 45 k-points, bands at 7 k-points): 36 s on 16 vCPUs (Intel Xeon).", "r²SCAN single point with independent-particle optics, 2 runs (18 atoms, 120 k-points): 7 s (1 k-point for the optics, 33 empty bands) and 50 s (47 empty bands) on 16 vCPUs (AMD EPYC).", "Together these used 25 vCPU-minutes."]}}